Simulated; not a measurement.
{"formula": "TlBa2YCu2O7", "space_group": "P4/mmm", "property": "relaxed structure and formation energy", "method": {"name": "r²SCAN", "program": "dft", "known_error": "On oxides and halides in our tests, it missed measured formation enthalpies by 0.07 eV per atom and volumes by 1% on average. Its competing phases and elements may have used any of our builds. Put on one zero, their energies agreed within 0.13 meV per atom in nine of ten, but about one magnetic run in fifty ended in another state."}, "notes": ["The values with spin–orbit coupling rest on a further run, with no atom moved and the spins started along c. All the others leave it out.", "The hull is built from a list of measured and predicted phases of these elements, in the same method. Most of those were relaxed by a learned potential and then loosely by DFT, which in a few left the potential's cell as it was.", "In our tests the cohesive energies of 22 transition metals missed by 0.4 eV per atom on average, and a compound carries its elements' errors in proportion.", "Without spin–orbit coupling, which lowers free atoms of Tl, Pb, Bi and Po, the cohesive energy is too high.", "A label such as O1 counts that element's sites, in the structure's order.", "Our list of phases has no other structure of this formula, so none was compared.", "r²SCAN binds monovalent Cu in oxides too weakly against divalent Cu and the metal, by about 0.1 eV for each Cu atom in our test against measurement. So it makes Cu₂O unstable against CuO and Cu, though the real one is stable.", "Its gap is called direct or indirect in the zone of the magnetic cell, which is twice as large as the crystal's primitive cell and folds its bands.", "r²SCAN can choose the wrong magnetic order, or give one to a crystal that really has none."], "caution": "Some of these results are doubtful; see the notes after them.", "values": {"formation_energy_eV_per_atom": -2.065, "energy_above_hull_meV_per_atom": 0, "cohesive_energy_eV_per_atom": 4.98, "band_gap_eV": 0.41, "gap_is_direct": false, "least_direct_gap_eV": 0.86, "density_g_per_cm3": 7.21, "volume_Å3_per_atom": 14.29, "magnetic_order": "antiferromagnetic", "kind_of_order_is_decided_in_this_method": true, "net_moment_μB_per_formula_unit": 0.0, "formation_energy_with_spin_orbit_eV_per_atom": -2.059, "band_gap_with_spin_orbit_eV": 0.39, "dimensions_of_bonding": 3, "is_polar": false, "nearest_neighbours_Å": {"Cu–O": 1.93, "Tl–O": 2.08, "Y–O": 2.39, "Ba–O": 2.61}, "neighbours": {"Tl": "6 O (2 at 2.08 and 4 at 2.72 Å, the nearest two 180° apart)", "Ba": "9 O (1 at 2.61, 4 at 2.77 and 4 at 2.97 Å)", "Y": "8 O at 2.39 Å [YO₈ cube]", "Cu": "5 O (4 at 1.93 and 1 at 2.63 Å) [CuO₄ square]", "O1": "2 Ba at 2.61 Å and 4 Tl at 2.72 Å", "O2": "1 Tl at 2.08 Å, 1 Cu at 2.63 Å and 4 Ba at 2.77 Å", "O3": "2 Cu at 1.93 Å (170° apart), 2 Y at 2.39 Å and 2 Ba at 2.97 Å"}, "shortest_distances_of_other_pairs_Å": {"Y–Cu": 3.15, "Cu–Cu": 3.18, "Ba–Cu": 3.43, "Ba–Y": 3.69, "Tl–Ba": 3.76, "Tl–Tl": 3.84, "Ba–Ba": 3.84, "Y–Y": 3.84}, "lowest_mixture_of_other_formulas": [{"formula": "Ba2YCu4O8", "space_group": "Cmmm", "share_of_atoms": 0.332, "formation_energy_eV_per_atom": -1.899, "structure_is_from": "the Materials Project"}, {"formula": "Ba4YCu3O9", "space_group": "Pm-3n", "share_of_atoms": 0.258, "formation_energy_eV_per_atom": -2.271, "structure_is_from": "the Materials Project"}, {"formula": "Tl2BaO4", "space_group": "Pnma", "share_of_atoms": 0.204, "formation_energy_eV_per_atom": -1.443, "structure_is_from": "the Materials Project"}, {"formula": "BaY2CuO5", "space_group": "Pnma", "share_of_atoms": 0.178, "formation_energy_eV_per_atom": -2.987, "structure_is_from": "the Materials Project"}, {"formula": "Tl2O", "space_group": "R-3m", "share_of_atoms": 0.028, "formation_energy_eV_per_atom": -0.664, "structure_is_from": "the Materials Project"}], "energy_above_that_mixture_meV_per_atom": -4}, "structure": {"cell": {"a": 3.842, "c": 12.591}, "sites": [["Tl", "1a", 0, 0, 0], ["Ba", "2h", 0.5, 0.5, 0.207], ["Y", "1d", 0.5, 0.5, 0.5], ["Cu", "2g", 0, 0, 0.3737], ["O", "1c", 0.5, 0.5, 0], ["O", "2g", 0, 0, 0.1649], ["O", "4i", 0, 0.5, 0.3865]], "relaxed_in": "r²SCAN", "before_relaxation": {"source": "a calculated one from the Materials Project", "space_group": "P4/mmm", "cell": {"a": 3.878, "c": 12.81}, "sites": [["Tl", "1a", 0, 0, 0], ["Ba", "2h", 0.5, 0.5, 0.2068], ["Y", "1d", 0.5, 0.5, 0.5], ["Cu", "2g", 0, 0, 0.3748], ["O", "1c", 0.5, 0.5, 0], ["O", "2g", 0, 0, 0.1646], ["O", "4i", 0, 0.5, 0.3876]]}}, "measured": ["The measured magnetic order is antiferromagnetic, by neutron scattering (quoted by Tranquada, arXiv:cond-mat/0512115, 2005).", "The measured ordered moment of its Cu atoms is 0.52 μB, at a low temperature, by neutron scattering (quoted by Tranquada, arXiv:cond-mat/0512115, 2005).", "A real order can be non-collinear, or repeat over a longer distance than any of the few arrangements that are calculated.", "An ordered moment that is measured by neutrons includes the orbital part, and in an antiferromagnet is lowered by zero-point fluctuations of the spins, while a calculated one is the spin within a sphere."], "notes_on_the_results": {"notes": ["A learned potential took the relaxation's first steps, and DFT finished it. Its relaxation looked for no distortion of lower symmetry, except any that an order of spins or orbitals brings. A separate calculation of its harmonic phonons, in the same method, gave an imaginary mode. That may mean that the crystal would distort at 0 K, but in a metal or a magnet it can also be only an error of that calculation. These values are for the structure as given.", "Through its 6 O, Tl shares edges with 4 Tl and 8 Ba, and corners with 4 Tl (Tl–O–Tl 180°) and 2 Cu. Through its 9 O, Ba shares faces with 4 Ba, 1 Y and 4 Cu, edges with 4 Tl, and corners with 5 Ba and 4 Y. Through its 8 O, Y shares faces with 2 Ba, edges with 4 Y and 8 Cu, and corners with 8 Ba. Through its 5 O, Cu shares faces with 4 Ba, edges with 4 Y, and corners with 1 Tl and 4 Cu (Cu–O–Cu 170°).", "The formation energy is relative to hcp Tl, bcc Ba, hcp Y (ferromagnetic in r²SCAN, unlike the real metal; the moments lower that metal by about 40 meV per Y atom), fcc Cu and O₂ molecules.", "The relaxed crystal is itself among the listed phases, one from the Materials Project, and the Materials Project or the COD lists a sample in its space group.", "Without a U, the gap in r²SCAN of a compound with moments on an open d shell can be several times too narrow."]}, "run_times": {"relaxation_and_ground_state": ["r²SCAN single point, 7 runs (13 atoms): from 12 s (144 k-points, light settings) to 26 s (144 k-points, spin-polarised, light settings) on 4 vCPUs (AMD EPYC), summing to 2.0 min.", "r²SCAN single point, 11 runs (26 atoms, spin-polarised): from 10 s (100 k-points) to 17 s (72 k-points, light settings) on 16 vCPUs (AMD EPYC), summing to 2.5 min.", "r²SCAN relaxation, 4 runs: from 9 s (13 atoms, 196 k-points, 4 steps) to 27 s (26 atoms, 100 k-points, spin-polarised, 6 steps) on 16 vCPUs (AMD EPYC), summing to 61 s.", "r²SCAN single point with band energies, 5 runs (26 atoms, spin-polarised): from 15 s (100 k-points, bands at 14 k-points) to 32 s (100 k-points, bands at 60 k-points) on 16 vCPUs (AMD EPYC), summing to 1.7 min.", "r²SCAN+SOC single point with band energies (26 atoms, 32 k-points, bands at 10 k-points): 2.3 min on 16 vCPUs (AMD EPYC).", "Together these used 2.2 vCPU-hours."]}}